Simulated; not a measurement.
{"formula": "CsLiUBr6", "space_group": "P-31c", "property": "band gap", "method": {"name": "HSE06, without phonons or spin–orbit coupling", "program": "dft", "known_error": "We have no test on such magnets, and in our tests on four magnetic dioxides of actinides HSE06 missed the measured gap by 0.3 eV on average."}, "notes": ["HSE06's band edges were sought on its k-mesh, at points where the ground state's bands lie at or near their edges, and where its own levels pointed to a narrower gap. So a place that symmetry doesn't fix is usually taken from those bands, and is only rough.", "Spin–orbit coupling, which is left out, splits a partly filled f shell, and may change this gap markedly.", "Coordinates of k are in the reciprocal axes of the conventional cell.", "The remaining notes are on the crystal's structure and ground state.", "The ground state's moments on uranium are the spins alone, without the orbital moments that spin–orbit coupling brings. The real moments on uranium, and their order, may be quite different, or they may vanish.", "r²SCAN+U can choose the wrong magnetic order, or give one to a crystal that really has none."], "caution": "The crystal's structure or ground state is in some doubt; see the notes after the results.", "structure": {"cell": {"a": 7.141, "c": 16.59}, "sites": [["Cs", "2b", 0, 0, 0], ["Li", "2c", "1/3", "2/3", 0.25], ["U", "2d", "2/3", "1/3", 0.25], ["Br", "12i", -0.0016, 0.3654, 0.6526]], "relaxed_in": "r²SCAN+U (U = 1 eV on uranium)", "starting_structure": "a calculated one from the Alexandria database"}, "values": {"band_gap_eV": 3.13, "gap_type": "direct", "valence_top_at": "near k = (0.61, −0.28, 0.22)", "conduction_bottom_at": "near k = (0.61, −0.28, 0.22)", "least_direct_gap_eV": 3.13, "band_gap_with_spin_orbit_eV": null, "sizes_of_the_largest_moments_within_atomic_spheres_μB": {"U": 1.94}}, "ground_state": {"method": "r²SCAN+U", "program": "dft", "energy_above_hull_meV_per_atom": 27, "band_gap_eV": 1.78, "band_gap_with_spin_orbit_eV": 1.43, "magnetic_order": "ferromagnetic", "kind_of_order_is_decided_in_this_method": false}, "notes_on_the_results": {"notes": ["Both edges belong to the majority spin.", "The conduction bands are as low at M, to within 0.01 eV.", "HSE06 with spin–orbit coupling isn't set up here for magnets. The change that the coupling makes in r²SCAN+U would leave a gap of 2.77 eV, but what it does to this partly filled shell there needn't hold in HSE06.", "The remaining notes are on the crystal's structure and ground state.", "The magnetic order is undecided, since the lowest states are too close to rank with confidence. The spins lie 7.1 Å or more apart and hardly couple, so they would be paramagnetic at all but the lowest temperatures."]}, "run_times": {"this_property": ["HSE06 single point with band energies (18 atoms, 12 k-points, bands at 4 k-points, spin-polarised): 6.8 min on 16 vCPUs (Intel Xeon).", "HSE06 single point with band energies (18 atoms, 12 k-points, bands at 4 k-points, spin-polarised): 3.2 min on 32 vCPUs (Intel Xeon).", "PBEsol+U single point, 2 runs (18 atoms, 4 k-points, spin-polarised): 12 to 17 s each on 4 vCPUs (Intel Xeon).", "PBEsol+U search for the lowest filling of the orbitals (18 atoms, 4 k-points, spin-polarised, light settings): 44 s on 4 vCPUs (Intel Xeon).", "Together these used 3.6 vCPU-hours."]}}